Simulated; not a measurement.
{"formula": "Sr2MgOsO6", "space_group": "I4/m", "property": "orbital make-up of the electronic states", "method": {"name": "r²SCAN, with Löwdin's projections of the states", "program": "our DFT code", "known_error": "In our tests on 61 crystals, our DFT code and VASP agreed within 0.05 eV on a centre and 1 point on a share nine times in ten, but another choice of orbitals often changes a share by 10 to 60% of itself, and typically moves a centre by 0.1 eV, or by 0.3 for an early metal's d and 0.7 for a metal's p."}, "notes": ["Our DFT code projects the states on free atoms' orbitals, made orthogonal by Löwdin's method, and our own script averages over energy, so counts and shares are approximate.", "A shell's centre is the mean energy of the middle 80% of its filled states, over all its element's atoms, and its marks are the means around their 10% and 90% points. Its count includes its share of the bonds, so a formally empty shell has one too.", "What a shell has below the lowest energy that is counted, as in the 2s bands of N, O and F, is left out, so its count can be short.", "Energies are from the Fermi level, and states are counted down to −12 eV. A shell may have gaps between its marks, so its centre is a mean and needn't be a level. Weight in a distant band can pull a mark far out, and the centre too.", "Densities of states are of both spins, and are converged to about 5%, except beside narrow peaks and in dips. Those at the Fermi level are averaged over about 0.1 eV, so beside a steep edge they take in its tail.", "The rest of the states lies in shells that aren't named, such as most elements' outer s, or in no orbital, as between the atoms. Most metals' empty p shells aren't projected on, so their neighbours' counts and shares take in part of that weight.", "The empty d shell of Sr is projected on for the shares, and not for the counts.", "The d shell of Sr is wide enough to take in part of the neighbours' states, so its weight at the Fermi level can be too high.", "These states are calculated without spin–orbit coupling, which would split Os 5d.", "The remaining notes are on the crystal's structure and ground state.", "Without a U, r²SCAN can turn an insulating oxide or halide with moments into a metal.", "The magnetic orders were compared without spin–orbit coupling, which is strong on Os, and can change which is lowest.", "r²SCAN can give a metal moments that are too large, or that the real one lacks, and can choose the wrong order."], "caution": "The crystal's structure or ground state is in some doubt; see the notes after the results.", "values": {"filled_shells": {"Os 5d": {"electrons_per_atom": 5.0, "centre_eV": -5.59, "lower_mark_eV": -7.1, "upper_mark_eV": -0.3}, "O 2p": {"electrons_per_atom": 5.1, "centre_eV": -3.7, "lower_mark_eV": -6.6, "upper_mark_eV": -1.9}}, "states_at_the_fermi_level_per_eV_per_atom": 0.34, "mean_states_per_eV_per_atom_in_ranges_from_the_fermi_level": {"−1.5 to 0 eV": 0.14, "−0.3 to 0 eV": 0.36, "0 to 0.3 eV": 0.29, "0 to 1.5 eV": 0.25}, "shares_at_the_fermi_level_percent": {"O 2p": 49, "Os 5d": 45, "Sr 4d": 3, "the rest": 2}, "states_at_the_fermi_level_per_eV_per_atom_of_its_element": {"Sr 4d": 0.06, "Os 5d": 1.53, "O 2p": 0.28}}, "structure": {"cell": {"a": 5.548, "c": 7.934}, "sites": [["Sr", "4d", 0, 0.5, 0.25], ["Mg", "2a", 0, 0, 0], ["Os", "2b", 0, 0, 0.5], ["O", "4e", 0, 0, 0.258], ["O", "8h", 0.2286, 0.2873, 0]], "relaxed_in": "r²SCAN", "starting_structure": "a calculated one from the Materials Project"}, "ground_state": {"method": "r²SCAN", "program": "our DFT code", "energy_above_hull_meV_per_atom": 0, "magnetic_order": "ferromagnetic"}, "notes_on_the_results": {"notes": ["Within 1.5 eV of the Fermi level the density of states, per eV and atom and averaged over about 0.1 eV, is highest (0.40) at +1.15 eV. Unaveraged, it is under 0.002, as in a gap or a very light band, from about −1.42 to −0.92 eV.", "The remaining notes are on the crystal's structure and ground state.", "The Os ions lie on a symmetry axis and, by a rough count from the net moment, may have their d level partly filled. Uniform strains that split it led to no clearly lower state, but no run started from a Jahn–Teller distortion that alternates from ion to ion. So r²SCAN could have missed a gap that needs such a distortion, or an order of the orbitals or charges."]}, "run_times": {"this_property": ["Our DFT code, r²SCAN single point with density of states, 2 runs (10 atoms, 9×9×9 k-mesh, 17×17×17 k-mesh for the density of states, spin-polarised): 47 to 48 s each on 16 vCPUs (AMD EPYC).", "Of these, the runs added for the analysis of the shells (methods run: r²SCAN) used 13 vCPU-minutes.", "Of these, the runs added for the analysis of the Fermi level (methods run: r²SCAN) used 13 vCPU-minutes.", "A calculation may also rest on runs that weren't added for it."]}}